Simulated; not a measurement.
{"formula": "MgNi4Cu", "space_group": "F-43m", "property": "magnetic ordering temperature, exchange couplings and magnons", "method": {"name": "r²SCAN linear response, with a classical Monte Carlo", "program": "The DFT code and UppASD 6.0.2"}, "notes": ["The spins are turned slightly, with all the electrons free to relax, and the energy is mapped on E = −Σ J e·e over pairs of unit vectors, so a positive J favours parallel spins.", "The Curie–Weiss temperature is much rougher than an ordering temperature, and can have the wrong sign where couplings compete.", "A coupling's neighbours are the number of such pairs that an atom of its first site has, on average."], "caution": "Some of these results are doubtful; see the notes after them.", "structure": {"cell": {"a": 6.607}, "sites": [["Mg", "4a", 0, 0, 0], ["Ni", "16e", 0.6247, 0.6247, 0.6247], ["Cu", "4c", 0.25, 0.25, 0.25]], "relaxed_in": "r²SCAN", "starting_structure": "a calculated one from the Alexandria database"}, "values": {"curie_temperature_K": 150, "mean_field_temperature_K": 272, "curie_weiss_temperature_K": 272, "model_keeps_the_order": true, "magnon_bandwidth_meV": 569, "mean_spins_with_what_they_induce_μB": {"Ni": 0.41}, "chief_couplings": [{"pair": "Ni–Ni", "distance_Å": 2.34, "neighbours": 6, "J_meV": 12.0}, {"pair": "Ni–Ni", "distance_Å": 4.05, "neighbours": 12, "J_meV": 1.6}, {"pair": "Ni–Ni", "distance_Å": 4.67, "neighbours": 6, "J_meV": -2.7}, {"pair": "Ni–Ni", "distance_Å": 4.67, "neighbours": 6, "J_meV": -0.4}, {"pair": "Ni–Ni", "distance_Å": 6.18, "neighbours": 24, "J_meV": 0.31}, {"pair": "Ni–Ni", "distance_Å": 7.01, "neighbours": 6, "J_meV": -0.9}, {"pair": "Ni–Ni", "distance_Å": 7.01, "neighbours": 12, "J_meV": 0.0}, {"pair": "Ni–Ni", "distance_Å": 8.42, "neighbours": 24, "J_meV": -0.25}, {"pair": "Ni–Ni", "distance_Å": 8.42, "neighbours": 12, "J_meV": -0.04}]}, "ground_state": {"method": "r²SCAN", "program": "dft", "energy_above_hull_meV_per_atom": 87, "magnetic_order": "ferromagnetic", "kind_of_order_is_decided_in_this_method": false}, "notes_on_the_results": {"notes": ["In this calculation it is a metal.", "All of one atom's couplings add up to: Ni +70.4 meV. The model fades them out between 12 and 24 Å, and each sum is of the faded ones, though the chief couplings are given whole.", "In the model this order is stable against every small turn, so no spiral, canting or other order lies lower. But the DFT code, with all the couplings that its k-mesh gives and none faded out, warned that the order is unstable. So it is doubtful that the order holds, though the model keeps it.", "Moments this small change their size as they turn, which the model leaves out, so the temperatures may be wrong by a factor of two or more. Couplings that oppose this order cancel 38% of those that favour it. The Monte Carlo's figure is sensitive to errors in that share.", "The magnons are from linear spin-wave theory without anisotropy, and the stiffness D of ħω = Dq² is 50 meV Å². That is an exchange stiffness A of 0.45 pJ/m. But the long waves depend too much on distant couplings for that to be given as a value. The higher magnons would be broadened by the electrons' spin flips. The model holds these small moments at a fixed size, so its magnons may be far off.", "The response is on a k-mesh of 1,331 points, with a smearing of 0.1 eV.", "A metal's distant couplings converge slowly. In our test on 142 metals of up to 16 atoms, by the force theorem, a k-mesh 1.5 times as fine, with the couplings faded out by 36 Å, changed the mean-field temperature by a median 1%. It changed those stiffnesses and magnon speeds that we would give as values by a median 3%, and one in ten by over 14%, and it reversed the order's stability against small turns in 9 of the metals.", "The remaining notes are on the crystal's structure and ground state.", "The magnetic order is undecided, since the lowest states are too close to rank with confidence. DFT often gives a metal weak moments that the real one lacks, so this one's may not be real."]}, "run_times": {"this_property": ["r²SCAN single point (6 atoms, 6×6×6 k-mesh, spin-polarised, light settings): 5 s on 4 vCPUs (AMD EPYC).", "r²SCAN single point with exchange couplings (6 atoms, 11×11×11 k-mesh, spin-polarised): 27 min on 4 vCPUs (Intel Xeon).", "UppASD, classical Heisenberg Monte Carlo temperature scan with the model's ground state and spin waves (4 spins and 6,464 couplings per cell, supercells of some thousands of spins): 10 min on 4 vCPUs (AMD EPYC).", "Together these used 2.5 vCPU-hours."]}}